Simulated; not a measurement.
{"formula": "In2VO5", "space_group": "Pna2_1", "property": "magnetic ordering temperature, exchange couplings and magnons", "method": {"name": "r²SCAN+U (U = 1 eV on V) fit to collinear orders' energies, with a classical Monte Carlo", "program": "The DFT code and UppASD 6.0.2", "known_error": "On oxides and fluorides with a U it was mostly too low, and came within a quarter of the measured ordering temperature for 7 of 9 in our first test but only 1 of 11 in a second, where it gave 0.1 to 2 times the measured one, and it was far too high for a ferromagnetic iodide."}, "notes": ["These values belong to the calculated collinear order, which may well not be the real one, and another order would have others.", "The couplings are from the energies of collinear orders, with the relaxed crystal held. 13 runs were made, in cells of up to 64 atoms. The k-meshes have 24 to 56 points.", "The Curie–Weiss temperature is much rougher than an ordering temperature, and can have the wrong sign where couplings compete.", "A coupling's neighbours are the number of such pairs that an atom of its first site has, on average.", "With the same couplings, quantum spins S would have mean-field and Curie–Weiss temperatures (S + 1)/S times as large as these classical ones.", "With a U the couplings and magnons may still be too strong. Classical spins order too low, which can hide that in the temperature.", "The remaining notes are on the crystal's structure and ground state.", "r²SCAN+U can choose the wrong magnetic order, or give one to a crystal that really has none.", "A U can give moments to a compound with one d electron that really has none, as it does the metal SrVO₃, and VO₂, whose ions really pair.", "With a U, an order of the d orbitals can distort a crystal far more than it really does."], "caution": "The crystal's structure or ground state is in some doubt; see the notes after the results.", "structure": {"cell": {"a": 7.264, "b": 14.917, "c": 3.458}, "sites": [["In", "4a", 0.1, 0.0836, 0], ["In", "4a", 0.1711, 0.7398, 0.0025], ["V", "4a", 0.1078, 0.423, 0.9766], ["O", "4a", 0.0621, 0.1758, 0.5017], ["O", "4a", 0.0686, 0.4531, 0.4974], ["O", "4a", 0.1269, 0.6499, 0.4985], ["O", "4a", 0.1554, 0.9944, 0.4991], ["O", "4a", 0.2395, 0.3224, 0.0089]], "relaxed_in": "r²SCAN+U (U = 1 eV on V)", "starting_structure": "a measured one from the Crystallography Open Database"}, "values": {"curie_temperature_K": 35, "mean_field_temperature_K": 81, "curie_weiss_temperature_K": 81, "model_keeps_the_order": true, "magnon_bandwidth_meV": 71, "spin_wave_stiffness_meV_Å2": 54, "exchange_stiffness_pJ_per_m": 0.23, "mean_spins_with_what_they_induce_μB": {"V": 1.0}, "chief_couplings": [{"pair": "V–V", "distance_Å": 3.27, "neighbours": 2, "J_meV": 2.98}, {"pair": "V–V", "distance_Å": 3.46, "neighbours": 2, "J_meV": 6.94}, {"pair": "V–V", "distance_Å": 6.31, "neighbours": 2, "J_meV": 0.3}, {"pair": "V–V", "distance_Å": 6.38, "neighbours": 2, "J_meV": 0.14}, {"pair": "V–V", "distance_Å": 7.2, "neighbours": 2, "J_meV": 0.05}]}, "ground_state": {"method": "r²SCAN+U", "program": "dft", "energy_above_hull_meV_per_atom": 0, "magnetic_order": "ferromagnetic", "kind_of_order_is_decided_in_this_method": false}, "notes_on_the_results": {"notes": ["They are fitted to E = −Σ J e·e over pairs of unit vectors, so a positive J favours parallel spins. There are 6 couplings, out to 7.3 Å, which take in those of longer bonds. Of the couplings, 1 is too small to tell from none, and taken as none. The fit has no separate term for 3 bonds within that reach. The fit misses the energies by 0.04 meV per spin, where those energies span 18 meV per spin.", "All of one atom's couplings add up to: V +20.8 meV.", "In the model this order is stable against every small turn, so no spiral, canting or other order lies lower.", "The magnons are from linear spin-wave theory without anisotropy. Their stiffness is the geometric mean of three principal values that run from 24 to 190 meV Å².", "The remaining notes are on the crystal's structure and ground state.", "The crystal's relaxation began in space group Pnma with 32 atoms in the primitive cell, and didn't keep that symmetry.", "The magnetic order is undecided, since the lowest states are too close to rank with confidence.", "The gap depends on the order: in r²SCAN+U and on the same k-points, another state, with opposed spins and no net moment, has a gap that is 0.10 eV wider."]}, "run_times": {"this_property": ["r²SCAN+U single point, 13 runs (spin-polarised): from 38 s (32 atoms, 56 k-points) to 3.3 min (64 atoms, 28 k-points) on 16 vCPUs, summing to 22 min.", "UppASD, classical Heisenberg Monte Carlo temperature scan with the model's ground state and spin waves (4 spins and 20 couplings per cell, supercells of some thousands of spins): 30 s on 16 vCPUs (AMD EPYC).", "Together these used 6.1 vCPU-hours."]}}